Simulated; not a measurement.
{"molecule": "CrO2F", "what": "The cross section and rate for the ionisation of fluorodioxochromium by electrons, with its polarisability, in the gas", "formula": "CrFO2", "about": "Each species is calculated as one molecule in vacuum, in its lowest form found. Molecules are chosen to fill series, and some have never been made.", "series": ["The ions of MO2F, in the gas", "The ions of CrO2X, in the gas", "The ions of CrOₙF, in the gas", "The ions of CrO2Fₙ, in the gas"], "method": {"structure": "The lowest form found of the neutral, a doublet, from starts that the learned potential OrbMol-v2 proposed. It was relaxed in ωB97X-D3(BJ), in PySCF.", "cross_section": "The binary-encounter-Bethe (BEB) model of Kim and Rudd (Phys. Rev. A 50, 3954), a formula with no fitted constant, on the binding and kinetic energies of Hartree–Fock orbitals from PySCF 2.15.1. Those are in def2-TZVP. The level with the largest share (50%) of the orbital that ωB97X-D3(BJ)'s ion lacks is moved to ωB97M-V's vertical ionisation energy, as is any that lies above that, and the others keep Hartree–Fock's energies, which are often too deep. The rates depend strongly on those levels, so they're rougher than the peak. It's the total over all the ions that a collision gives, but leaves out excitation followed by autoionisation. Orbitals of like energies are listed together. Atoms beyond Ne have that basis uncontracted, and SBKJC core potentials, after Huo and Kim (Chem. Phys. Lett. 319, 576). Ionisation from those cores is left out.", "on_G₀W₀'s_levels": "The same sum, on ωB97X-D3(BJ)'s orbitals in that basis, with their binding energies from PySCF's G₀W₀ (density-fitted, by analytic continuation), and with no level moved. Each estimates a band of the photoelectron spectrum, without spin–orbit coupling, though beyond about 20 eV a real band often breaks up into satellites. Levels that DFT puts deeper than 40 eV only keep DFT's energies, and are marked so. A level's make-up is Löwdin's, in the free atoms' orbitals. Each spin has levels of its own, which only roughly stand for the ion's multiplets.", "dipole_and_polarisability": "ωB97M-V without its VV10 term, in PySCF, with all electrons in x2c-TZVPPall and diffuse functions. The polarisability is the electronic part alone, from the dipole in small static fields."}, "checks_against_measurements": ["On 1 measured peak cross section of a transition metal's compound, BEB on Hartree–Fock's levels is off by 0.30 Å² (2.0%), but that is too few to judge. BEB on G₀W₀'s levels is off by 9.7%.", "The rates, and the cross sections away from the peak, aren't checked.", "On 23 measured first photoelectron bands of transition metals' compounds (mostly closed shells), G₀W₀ is off by a mean of 0.25 eV (2.6%) and at most 0.7 eV, which passes the limit of 5% that was set beforehand. Their deeper levels aren't checked.", "On 16 measured polarisabilities (of hydrides, halides, three metallocenes and OsO4), ωB97M-V is off by a mean of 0.31 Å³ (3.6%), which passes the limit of 6% that was set beforehand, as do its trends. It had no case like this one, so this counts as unchecked."], "doubts": ["Some of these results are doubtful; see the notes after them."], "vertical_ionisation_energy_eV": {"ωB97M-V": 11.54, "PBE0-D3(BJ)": 11.5, "r²SCAN-D4": 11.03, "B2GP-PLYP-D3(BJ)": 7.79, "CCSD(T)": 10.69}, "Hartree–Fock_orbitals_[binding_eV,kinetic_eV,electrons]": [[14.1, 64.4, 2], [14.3, 74.6, 1, "moved to the ionisation energy"], [14.4, 65.6, 1], [15.2, 61.4, 1], [15.5, 69.0, 1], [15.9, 81.7, 1], [16.3, 72.8, 1], [17.0, 85.1, 3], [17.6, 72.4, 1], [18.1, 81.0, 2], [18.9, 96.2, 1], [19.0, 83.4, 2], [19.4, 85.6, 1], [21.6, 134.7, 1], [35.3, 86.9, 3], [35.9, 84.2, 1], [42.9, 106.8, 2], [66.8, 85.0, 2], [68.9, 83.4, 2], [70.0, 85.8, 2], [102.9, 46.5, 1], [105.0, 46.8, 1], [561.7, 794.7, 4], [715.8, 1013.4, 2]], "BEB_cross_section_Å²": {"12 eV": 0.0118, "15 eV": 0.138, "20 eV": 0.96, "30 eV": 2.84, "50 eV": 4.85, "70 eV": 5.68, "100 eV": 6.1, "200 eV": 5.62, "500 eV": 3.74, "1000 eV": 2.39}, "its_peak": {"eV": 113, "Å²": 6.12}, "BEB_rate_coefficient_for_Maxwellian_electrons_m³_per_s": {"kT = 2 eV": {"value": 2.7e-17, "with_the_methods'_highest_and_lowest_ionisation_energies": [2.7e-17, 1.6e-16]}, "kT = 3 eV": {"value": 3.6e-16, "with_the_methods'_highest_and_lowest_ionisation_energies": [3.6e-16, 9.4e-16]}, "kT = 5 eV": {"value": 3.6e-15, "with_the_methods'_highest_and_lowest_ionisation_energies": [3.6e-15, 5.7e-15]}, "kT = 10 eV": {"value": 2.7e-14, "with_the_methods'_highest_and_lowest_ionisation_energies": [2.7e-14, 3.3e-14]}}, "on_G₀W₀'s_levels": {"G₀W₀_levels_[binding_eV,kinetic_eV,electrons,make-up]": [[11.5, 98.8, 1, "49% O 2p, 39% Cr 3d"], [12.6, 68.1, 2, "97% O 2p"], [13.7, 73.0, 2, "75% O 2p"], [14.0, 68.3, 1, "77% O 2p"], [14.0, 87.9, 1, "48% O 2p, 29% F 2p"], [14.6, 88.6, 2, "53% F 2p, 36% O 2p"], [14.9, 79.5, 1, "62% O 2p, 34% Cr 3d"], [14.9, 88.4, 1, "49% O 2p, 45% Cr 3d"], [15.4, 80.2, 1, "51% O 2p, 27% F 2p"], [15.6, 97.8, 1, "48% O 2p, 37% Cr 3d"], [15.7, 83.9, 2, "74% F 2p"], [16.3, 88.1, 2, "38% F 2p, 28% O 2p"], [16.9, 92.6, 2, "57% F 2p, 26% Cr 3d"], [29.6, 88.8, 3, "85% O 2s"], [30.1, 86.1, 1, "84% O 2s"], [36.5, 108.5, 2, "92% F 2s"], [56.9, 83.7, 2, "98% Cr 3p", "DFT's"], [58.4, 83.2, 4, "97% Cr 3p", "DFT's"], [87.9, 45.8, 2, "97% Cr 3s", "DFT's"], [524.9, 793.9, 4, "100% O 1s", "DFT's"], [674.2, 1012.9, 2, "100% F 1s", "DFT's"]], "BEB_cross_section_Å²": {"12 eV": 0.0106, "15 eV": 0.288, "20 eV": 1.61, "30 eV": 3.76, "50 eV": 6.01, "70 eV": 6.92, "100 eV": 7.33, "200 eV": 6.66, "500 eV": 4.39, "1000 eV": 2.79}, "its_peak": {"eV": 108, "Å²": 7.34}, "BEB_rate_coefficient_for_Maxwellian_electrons_m³_per_s": {"kT = 2 eV": 4.7e-17, "kT = 3 eV": 6e-16, "kT = 5 eV": 5.5e-15, "kT = 10 eV": 3.7e-14}, "agreement": "Its first level, at 11.49 eV, is within 1% of ωB97M-V's vertical ionisation energy. Its peak is 20% above that on Hartree–Fock's levels, and its rate at kT = 3 eV is 67% above theirs."}, "in_ωB97M-V": {"dipole_moment_D": 0.83, "mean_polarisability_Å³": 5.35}, "atoms_in_ωB97X-D3(BJ)_Å": "Cr 0.000 0.000 0.000; O -0.321 0.867 -1.246; O -1.097 0.011 1.097; F 1.596 -0.599 0.311", "notes_on_the_results": {"doubts": ["ωB97M-V is 0.85 eV from CCSD(T) for the vertical ionisation energy, so the main value is unsure.", "CCSD(T) is unsure, since its triples move it by 1.10 eV for the vertical ionisation energy.", "The double hybrid lies 3.23 eV outside the other functionals' range for the vertical ionisation energy. Either side may be wrong, as where one determinant describes a species badly.", "In the reference determinant of CCSD(T), CrO2F is a mixture of spins (⟨S²⟩ is 1.22, against 0.75 for a pure doublet), which makes CCSD(T) and B2GP-PLYP-D3(BJ) less sure."]}, "run_times": ["ωB97X-D3(BJ) relaxations of a neutral species, with its vibrations, and its single points in four functionals and with spin–orbit coupling, and its ions at that structure, its Hartree–Fock orbitals and its dipole in small fields, in PySCF (4 atoms): 433 s on 4 vCPUs (AMD EPYC).", "ωB97X-D3(BJ) single points of a neutral and its cation, with the neutral's Hartree–Fock orbitals and G0W0 levels, in PySCF (4 atoms): 83 s on 4 vCPUs (AMD EPYC)."]}